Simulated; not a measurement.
{"formula": "Ti4CN3", "space_group": "P2/c", "property": "pair of antisites", "of": {"defect": "C and N on each other's sites", "charge": 0}, "method": {"name": "r²SCAN supercell, relaxed in a fixed cell", "program": "dft", "known_error": "It wasn't checked against measurement; in our tests larger cells changed it by up to 0.52 eV, and may change it by more where the two atoms aren't neighbours or leave their sites."}, "notes": ["Two nearby atoms of unlike elements, from among C and N, were exchanged in a supercell of 96 atoms that repeats every 10.0 Å, and all atoms were relaxed in the fixed cell.", "An element's sites are numbered in the order in which the structure lists them."], "values": {"energy_to_exchange_two_nearby_atoms_eV": 0.04}, "structure": {"cell": {"a": 5.219, "b": 6.016, "c": 5.211, "beta": 109.49}, "sites": [["Ti", "4g", 0.244, 0.1228, 0.0018], ["Ti", "4g", 0.2511, 0.3716, 0.4928], ["C", "2e", 0, 0.1259, 0.25], ["N", "2e", 0, 0.623, 0.25], ["N", "2f", 0.5, 0.3764, 0.25], ["N", "2f", 0.5, 0.8731, 0.25]], "relaxed_in": "r²SCAN", "starting_structure": "a calculated one from the Alexandria database"}, "ground_state": {"method": "r²SCAN", "program": "dft", "energy_above_hull_meV_per_atom": 0, "magnetic_order": "none"}, "notes_on_the_results": {"notes": ["The cheapest pair is C–N2 (3.01 Å), whose exchange takes 0.04 eV.", "The mean distance to the atoms that were nearest to each site goes from 2.10 to 2.12 Å with N on C's site (6 Ti) and from 2.13 to 2.12 Å with C on N2's site (6 Ti).", "A learned potential (PET-OMat) gave DFT its first guesses, and found no other low minimum by pushing the atoms around this pair, leaving aside any in which it goes back. Also relaxed: C–N1 (2.99 Å), 0.07 eV higher; C–N1 (3.01 Å), 0.07 eV higher; C–N1 (3.03 Å), 0.08 eV higher; C–N3 (3.01 Å), 0.08 eV higher; C–N3 (3.02 Å), 0.10 eV higher. The relaxation kept any symmetry that the pair has, which may be all that stops its atoms from going back."]}, "run_times": {"this_property": ["The learned potential PET-OMat, relaxations of a supercell with an antisite pair (96 atoms, 6 defect positions): 30 s on 16 vCPUs (AMD EPYC).", "r²SCAN relaxation in a fixed cell, 7 runs (96 atoms, 24 k-points, 4 steps): 63 s to 2.0 min each on 16 vCPUs (AMD EPYC), summing to 11 min.", "r²SCAN single point, 19 runs: from 45 s (16 atoms, 900 k-points) to 5.8 min (96 atoms, 150 k-points) on 16 vCPUs (AMD EPYC), summing to 56 min.", "r²SCAN single point (16 atoms, 144 k-points): 15 s on 4 vCPUs (AMD EPYC).", "Together these used 18 vCPU-hours.", "Its runs, timed or not, include those on the perfect crystal."]}}